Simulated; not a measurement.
{"formula": "ScTe", "space_group": "P6_3/mmc", "property": "dilute substitutional solute", "of": {"solute": "Mn"}, "method": {"name": "r²SCAN+rVV10 supercell, relaxed in a fixed cell and corrected for its strain", "program": "dft", "known_error": "In pure non-magnetic metals, plain r²SCAN missed 22 measured heats of solution by 0.13 eV on average and up to 0.5, 32 changes of volume by 0.6 Å³ and up to 3.8, with transition metals' the worst, and 18 bindings with a vacancy by 0.07 eV and up to 0.2, and all three heats at saturation were 0.3 to 0.7 eV too high; no compound was checked."}, "notes": ["One atom of Mn took the place of one of Sc or Te in a supercell of 48 atoms that repeats every 10.7 Å, and the atoms were relaxed in the fixed cell. Each of two unlike sites was calculated.", "No site between the atoms was calculated. Each relaxation kept its starting symmetry, so a lower form with less would have been missed. Zero-point motion and the entropy of vibrations are left out.", "The values leave out spin–orbit coupling."], "values": {"replaces": "Sc", "heat_of_solution_from_its_element_eV": 1.2, "chemical_potential_of_the_replaced_atom_for_that_heat_from_its_element_eV": -0.45, "heat_of_solution_at_saturation_eV": 1.21, "change_of_volume_Å3_per_solute_atom": -2.5, "solute_moment_μB": 4.3}, "structure": {"cell": {"a": 4.116, "c": 6.902}, "sites": [["Sc", "2a", 0, 0, 0], ["Te", "2c", "1/3", "2/3", 0.25]], "relaxed_in": "r²SCAN+rVV10", "starting_structure": "a calculated one from the Materials Project"}, "ground_state": {"method": "r²SCAN+rVV10", "program": "dft", "energy_above_hull_meV_per_atom": 0, "magnetic_order": "none"}, "notes_on_the_results": {"notes": ["Its heat of solution on Sc is 1.20 eV, counted from antiferromagnetic δ-Mn (space group Im-3m, lower in r²SCAN+rVV10 than its usual form). That is for the growth of the host that favours the solute most, with a chemical potential, counted from the element at 0 K, of −0.45 eV for Sc, in equilibrium with solid Sc₇Te₈ from our own calculations. It would be 1.63 eV on Te, in the growth that favours each. So those differences aren't site preferences. In a growth in which the host is poorest in Sc, the Mn prefers the site of Sc to that of Te by 0.77 eV. In a growth in which the host is poorest in Te, the Mn prefers the site of Sc to that of Te by 0.11 eV. At saturation the heat on Sc is 1.21 eV, with chemical potentials, counted from the elements at 0 K, of −0.01 eV for Mn and −0.45 eV for Sc, in equilibrium with solid Sc₇Te₈ from our own calculations and solid Sc₆Mn₂₃ (structure by analogy). That heat depends on how stable solid Sc₇Te₈ and solid Sc₆Mn₂₃ really are, for which only a predicted structure was used. The higher that is, the less dissolves.", "Relaxing moves the nearest atoms: 6 Te by 0.03 Å inwards on average; 2 Sc by 0.08 Å inwards on average. By the cell's stress and the host's bulk modulus, each atom of Mn would shrink the crystal by 2.5 Å³, or 10% of a mean atom's volume. The Mn has a moment of 4.26 μB. A real solute's may fluctuate or be screened, which this calculation can't show, and its size and heat depend on it. The cell has a net moment of 4.20 μB, along the solute's.", "The remaining notes are on the crystal's structure and ground state.", "Another structure of this formula, a measured one (COD 2018282) in space group P6_3/mmc too but with its atoms arranged differently, lies 17 meV per atom above the crystal."]}, "run_times": {"this_property": ["Choice of a supercell: 3 s on 16 vCPUs (AMD EPYC).", "r²SCAN+rVV10 single point, 7 runs: from 20 s (4 atoms, 1,344 k-points) to 5.7 min (48 atoms, 112 k-points, spin-polarised) on 16 vCPUs (AMD EPYC), summing to 15 min.", "r²SCAN+rVV10 relaxation in a fixed cell, 6 runs (48 atoms, 3×3×3 k-mesh): from 29 s (4 steps) to 2.8 min (6 steps) on 16 vCPUs (AMD EPYC), summing to 8.3 min.", "Together these used 6.1 vCPU-hours.", "Its runs, timed or not, include those on the perfect crystal, but not any shared ones behind its elements' energies and its competing phases."]}}